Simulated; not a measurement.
{"formula": "Sr2CuAgSb2", "space_group": "P-6m2", "property": "band gap", "method": {"name": "HSE06, without phonons or spin–orbit coupling, but for the values that name the coupling", "program": "dft", "known_error": "In our tests on 80 compounds of Cu or Ag, HSE06 missed the measured gap by 0.35 eV on average, and was usually too narrow."}, "notes": ["The change that spin–orbit coupling makes to the gap is from HSE06 made self-consistent with it."], "structure": {"cell": {"a": 4.641, "c": 8.671}, "sites": [["Sr", "2g", 0, 0, 0.248], ["Cu", "1c", "1/3", "2/3", 0], ["Ag", "1f", "2/3", "1/3", 0.5], ["Sb", "1d", "1/3", "2/3", 0.5], ["Sb", "1e", "2/3", "1/3", 0]], "relaxed_in": "r²SCAN+rVV10", "starting_structure": "a calculated one from the Open Quantum Materials Database"}, "values": {"band_gap_eV": 0.41, "gap_type": "indirect", "valence_top_at": "Γ", "conduction_bottom_at": "M", "least_direct_gap_eV": 1.1, "least_direct_gap_at": "Γ", "band_gap_with_spin_orbit_eV": 0.22, "least_direct_gap_with_spin_orbit_eV": 0.91}, "ground_state": {"method": "r²SCAN+rVV10", "program": "dft", "energy_above_hull_meV_per_atom": 21, "band_gap_eV": 0.13, "band_gap_with_spin_orbit_eV": 0.0, "magnetic_order": "none"}, "notes_on_the_results": {"notes": ["The remaining notes are on the crystal's structure and ground state.", "The crystal's relaxation began in space group P3m1 with 6 atoms in the primitive cell, and ended within 0.03 Å of the higher symmetry of space group P-6m2."]}, "run_times": {"this_property": ["HSE06 single point with band energies (6 atoms, 108 k-points, bands at 3 k-points): 35 s on 16 vCPUs (AMD EPYC).", "HSE06 single point (6 atoms, 36 k-points): 9 s on 16 vCPUs (AMD EPYC).", "HSE06+SOC single point (6 atoms, 36 k-points): 45 s on 16 vCPUs (AMD EPYC).", "Together these used 24 vCPU-minutes."]}}